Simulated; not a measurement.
{"formula": "Sr5CaO6", "space_group": "C2/m", "property": "lattice thermal conductivity", "of": {"temperature_K": 600}, "method": {"name": "the phonons' Boltzmann equation with three-phonon, four-phonon and isotope scattering, and wave-like tunnelling between branches, on forces from r²SCAN", "program": "The DFT code, phono3py 4.13 and FourPhonon 1.3, with our own scripts for the force constants", "known_error": "In our test of r²SCAN near 300 K on 7 crystals with such strongly damped phonons, it was typically a factor of 1.4 from the measured value, and mostly too low."}, "notes": ["Sr and Ca are ordered here on sites with like surroundings, over which a real sample may mix them at random. The conductivity is the ordered model's. Scattering by disorder is left out, so the disordered alloy's may be several times lower, above all where it mixes unlike masses.", "The conductivity is a mean over directions, for the perfect lattice as it is at 0 K, whether or not that survives to this temperature.", "The force constants were fitted to the forces in 118 randomly displaced supercells, with Born charges found by perturbation theory with r²SCAN.", "The strongest bonds set the cubic forces' share, which says little of a loosely held atom.", "The carriers' medians are weighted by the heat that each mode carries, and that of the free path needn't be the product of the other two. These medians follow whichever modes still carry the heat, so more scattering can raise them.", "Branches are counted from the lowest at each wavevector.", "The phonons' mesh has 810 wavevectors, and a listed mode's share of the heat is that of all its equivalent wavevectors together. The modes nearest Γ also stand for the longer waves that the mesh misses, so their shares, and those of the lowest frequencies, depend on the mesh.", "Tunnelling between branches is in the conductivity, and is left out of the shares of the heat and of the medians.", "The grains' walls are taken to scatter every phonon. The values by axis within one grain have the bulk crystal's tunnelling.", "This cell is nearly made up of copies of a smaller one, whose branches it folds together, so tunnelling's share isn't settled. In our test, on structures that a learned potential relaxed and with its forces, practically pure MgO, Si and AlN in cells of 16 to 64 atoms got 11 to 25% less conductivity than in their own cells, and up to 22% of it counted as tunnelling, against under 1%.", "An element's sites are numbered in the order in which the structure lists them.", "Wavevectors q are in the reciprocal axes of the conventional cell.", "The remaining notes are on the crystal's structure and ground state.", "The gap in r²SCAN is typically 20 to 30% too narrow, by our tests."], "caution": "Some of these results are doubtful; see the notes after them.", "values": {"conductivity_W_per_m_K": 3.2, "conductivity_by_axis_W_per_m_K": {"a": 3.3, "b": 3.3, "c": 3.2}, "principal_conductivities_W_per_m_K": [3.0, 3.3, 3.4], "isotopically_pure_conductivity_W_per_m_K": 3.2, "conductivity_in_100_nm_grains_W_per_m_K": 2.3, "conductivity_by_axis_within_one_100_nm_grain_W_per_m_K": {"a": 2.3, "b": 2.3, "c": 2.3}, "frequency_below_which_heat_is_carried_in_100_nm_grains_cm-1": {"50%": 76, "90%": 167}, "percent_of_heat_by_the_lowest_three_branches_in_100_nm_grains": 75, "lattice_thermal_diffusivity_mm2_per_s": 1.3, "isochoric_heat_capacity_MJ_per_m3_K": 2.42, "heat_carriers": {"median_free_path_nm": 26, "median_speed_km_per_s": 3.3, "median_lifetime_ps": 7.1, "percent_of_heat_capacity_that_carries_half_the_heat": 0.41}, "frequency_below_which_heat_is_carried_cm-1": {"50%": 53, "90%": 141}, "percent_of_heat_by_frequency_cm-1": {"0 to 25": 8, "25 to 50": 39, "50 to 75": 18, "75 to 100": 16, "100 to 125": 7, "125 to 150": 4, "150 to 175": 3, "175 to 200": 1, "200 to 225": 0, "over 225": 5}, "percent_of_heat_by_branch": {"1": 39, "2": 24, "3": 20, "4": 2, "5": 1, "6": 1, "7 to 36": 13}, "modes_that_carry_the_most_heat": [{"branch": 1, "at": "q = (0, 1/5, 0)", "equivalent_wavevectors": 2, "frequency_cm-1": 22, "speed_km_per_s": 3.5, "lifetime_ps": 140, "percent_of_heat": 5.9}, {"branch": 1, "at": "q = (1/9, 1/5, 0)", "equivalent_wavevectors": 4, "frequency_cm-1": 30, "speed_km_per_s": 3.4, "lifetime_ps": 62, "percent_of_heat": 4.2}, {"branch": 1, "at": "q = (1/9, 0, −1/9)", "equivalent_wavevectors": 2, "frequency_cm-1": 25, "speed_km_per_s": 3.4, "lifetime_ps": 100, "percent_of_heat": 4.1}, {"branch": 2, "at": "q = (1/9, 0, −1/9)", "equivalent_wavevectors": 2, "frequency_cm-1": 25, "speed_km_per_s": 3.4, "lifetime_ps": 100, "percent_of_heat": 4.1}, {"branch": 1, "at": "q = (0, 1/5, 1/9)", "equivalent_wavevectors": 4, "frequency_cm-1": 30, "speed_km_per_s": 3.4, "lifetime_ps": 54, "percent_of_heat": 3.6}, {"branch": 3, "at": "q = (1/9, 0, 0)", "equivalent_wavevectors": 2, "frequency_cm-1": 38, "speed_km_per_s": 5.9, "lifetime_ps": 22, "percent_of_heat": 2.7}, {"branch": 3, "at": "q = (0, 0, 1/9)", "equivalent_wavevectors": 2, "frequency_cm-1": 38, "speed_km_per_s": 6.0, "lifetime_ps": 21, "percent_of_heat": 2.5}, {"branch": 1, "at": "q = (1/9, 1/5, 1/9)", "equivalent_wavevectors": 4, "frequency_cm-1": 41, "speed_km_per_s": 3.2, "lifetime_ps": 43, "percent_of_heat": 2.2}], "heat_capacity_weighted_anharmonic_linewidth_percent_of_frequency": 7.6, "cubic_forces_at_classical_thermal_displacements_percent_of_harmonic": 21, "four_phonon_percent_of_heat_carrying_phonons_scattering": 14, "tunnelling_percent_of_conductivity": null}, "structure": {"cell": {"a": 6.251, "b": 10.829, "c": 6.247, "beta": 109.48}, "sites": [["Sr", "2a", 0, 0, 0], ["Sr", "4g", 0, 0.3349, 0], ["Sr", "4h", 0, 0.1669, 0.5], ["Ca", "2d", 0, 0.5, 0.5], ["O", "4i", 0.2581, 0, 0.744], ["O", "8j", 0.2436, 0.3383, 0.7456]], "relaxed_in": "r²SCAN", "starting_structure": "a calculated one from the Alexandria database"}, "ground_state": {"method": "r²SCAN", "program": "dft", "energy_above_hull_meV_per_atom": 17, "magnetic_order": "none"}, "notes_on_the_results": {"notes": ["The direction of the lowest principal value lies 28° from the normal to a and b.", "The conductivity would be 14% higher without four-phonon scattering, and unchanged in the relaxation-time approximation.", "Our own correction for the longest sound waves, which phono3py's mesh samples poorly, gives 13% of the conductivity.", "Tunnelling isn't calculated again for the mean values without four-phonon scattering, with one isotope of each element and in grains, but is held at 0.51 W/(m K).", "By the fitted force constants, the lowest optical mode at Γ is 113 cm⁻¹, moving the atoms mostly along a, with 94% of its kinetic energy on Sr (48% on Sr3 and 25% on Sr1); and the lowest mode of the waves that double the cell, at q = (0, 0, 1/2), is 82 cm⁻¹, moving the atoms mostly along a, with 95% of its kinetic energy on Sr (58% on Sr2 and 37% on Sr1).", "At 600 K its phonons are strongly damped. Heat then also shifts their frequencies, which is left out, and can change the value by a third or more.", "A separate calculation of its harmonic spectrum, by frozen waves, found no imaginary mode at its own wavevectors."]}, "run_times": {"this_property": ["Drawing of randomly displaced supercells: 1 s on 4 vCPUs (Intel Xeon).", "r²SCAN single point, 104 runs: from 8 s (36 atoms, 4 k-points) to 30 s (60 atoms, 4 k-points) on 4 vCPUs (AMD EPYC), summing to 32 min.", "r²SCAN single point, 18 runs: from 9 s (48 atoms, 2×2×2 k-mesh) to 24 s (60 atoms, 2×2×2 k-mesh) on 16 vCPUs (AMD EPYC), summing to 4.0 min.", "r²SCAN DFPT permittivity and Born charges with their ground state (12 atoms, 60 k-points, further k-points of its own for the field's response): 12 s on 16 vCPUs (AMD EPYC).", "phono3py and FourPhonon, phonon Boltzmann transport with three-phonon scattering and randomly sampled four-phonon processes, after a fit of force constants to given forces (12 atoms, 810 three-phonon q-points): 7.9 min on 16 vCPUs (AMD EPYC).", "Together these used 5.3 vCPU-hours."]}}